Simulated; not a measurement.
{"step": "HCN* → CH* + N*", "face": "Ru(10-15)", "about": "Part of a network of reactions for the thermal atomic layer deposition of Ru on itself. The slab was cut from the crystal at rev-vdW-DF2's lattice (a = 2.711, c = 4.276 Å), and is 7.2 Å thick, with its lowest 50% of atoms held. It has narrow (0001) terraces, between steps of both close-packed sorts. In rev-vdW-DF2's tests of this slab with Cl, CO and an adatom, a finer k-mesh than the energies' moved an energy of adsorption by up to 0.01 eV (0.6%), a wider cell (where the site was the same) by 0.01 eV (0.6%), and more held layers by 0.13 eV (7.0%), where the percentages are of those energies' mean size.", "method": "Plane-wave PAW DFT in our DFT code. rev-vdW-DF2 made the structures and vibrations, from starts that learned potentials proposed, and r²SCAN+rVV10, optB88-vdW and RPBE are single points on those structures. optB88-vdW is close kin to rev-vdW-DF2, so their agreement shows little, and RPBE has no dispersion, so it binds large fragments too weakly. A star marks what is adsorbed. Each fragment is alone in its cell on a clean face, where a film that grows is crowded and rough. Energies are electronic, with no zero-point energy unless they say so. The slab is Ru80, with its lowest 40 atoms held, in a cell of 1.35 nm² by 22.5 Å, with a dipole correction. Its k-mesh is 2×2 shifted for structures and 3×3 for energies, which are extrapolated from a Gaussian smearing of 0.2 eV. Each energy had a search for lower electronic states. rev-vdW-DF2's also tested for a magnet, and the other methods have spin only where it found one. Wavenumbers are with the slab held still, so by the reduced mass the stretch of a bond to one of its atoms is too low, by up to about half where that atom is much the lighter. Reactants and products are each at their lowest found, and apart, from runs that aren't among those timed here. Free molecules and solids were relaxed in rev-vdW-DF2 too, in cells and meshes of their own, and each method has one cutoff for them and the slab. Atoms count as bonded within 1.22 times the sum of their covalent radii plus 0.1 Å, and hollows of different stacking aren't told apart.", "search": "The learned potential PET-MAD began 18 scans and 40 guesses with the bonds half made, and refined the lowest, which it also tried at 24 other places. Another learned potential climbed from 32 copies of the lowest tops. DFT tried 2 of the lowest paths, and a lower one may exist. Moves between sites and conformers are taken to be faster than the step. One calculator jumped between all these structures, which is the likely cause of any warning on its trajectory's energy.", "known_errors": ["Against 15 barriers of small molecules on Ru, Rh, Ir and NiAl, derived from measurements (three are those of functionals that match molecular beams, one of them RPBE), the mean absolute error was 0.41 eV (46% of the mean size) in rev-vdW-DF2, 0.50 (55%) in r²SCAN+rVV10, 0.35 (39%) in optB88-vdW and 0.16 (18%) in RPBE. On average rev-vdW-DF2 put the 7 from the gas 0.56 eV (77%) too low, the 5 splittings on the surface 0.29 eV (31%) too low and the 3 recombinations 0.28 eV (22%) too high. In rev-vdW-DF2, 29 differences between them of over 0.2 eV (0.87 on average) were 58% off, and 86% had the right sign. So rev-vdW-DF2 missed our pass mark (0.2 eV and 25%, with differences under 50% off and 85% right in sign). RPBE met it. Trends between faces are barely tested. No measured case had a halogen, a precursor or a large ligand, or was on Mo or a silicide.", "A random 162 steps were searched again on PET-MAD alone, about three times as hard and from another seed. In rev-vdW-DF2 its top was over 0.1 eV lower (about 14% of a typical barrier) in 24, and that much higher in 11. Only 10 of the lower ones were converged saddles that lead to the products, and those were at most 0.5 eV lower.", "As a test of the program alone, VASP made r²SCAN+rVV10 single points on the same structures for 1099 steps of smaller fragments without spin. Its barriers differed from our DFT code's by a mean 0.004 eV (0.6% of their mean size), and by at most 0.03."], "outcome": "The top is a saddle that was converged on DFT's forces, with a negative curvature along its mode. DFT relaxations from its two sides gave the structures before and after it. Those could stop at 0.05 eV/Å, so either may be a shelf and no true minimum.", "top_above_the_reactants_eV": {"rev-vdW-DF2": 0.88, "r²SCAN+rVV10": 0.89, "optB88-vdW": 0.86, "RPBE": 0.85, "range": "0.04 eV, 5% of their mean size (0.03 eV without RPBE)"}, "top_above_the_free_molecule_eV": {"rev-vdW-DF2": -1.81, "r²SCAN+rVV10": -2.06, "optB88-vdW": -1.64, "RPBE": -0.91, "range": "1.15 eV, 72% of their mean size (0.42 eV without RPBE)", "signs": "agree"}, "reaction_energy_eV": {"rev-vdW-DF2": -0.43, "r²SCAN+rVV10": -0.53, "optB88-vdW": -0.4, "RPBE": -0.49, "range": "0.13 eV, 28% of their mean size (0.13 eV without RPBE)", "signs": "agree"}, "rates": {"about": "By transition-state theory, at kT/h over the highest in free energy of the top and the two sides, with no tunnelling, diffusion or count of equivalent paths. Where two fragments meet, a constant is per site, and is to be multiplied by both coverages. The adsorbate's atoms vibrate harmonically on a rigid slab, with imaginary modes and those under 50 cm⁻¹ raised to that, which understates the entropy of what is loosely bound.", "°C": [200, 300, 400], "forward": {"rev-vdW-DF2_zero_point_change_to_the_top_eV": -0.05, "rev-vdW-DF2_prefactor_over_the_top_at_300_°C_per_s": "7.3e+12", "log10_rate_constant_per_s": {"rev-vdW-DF2": [4.0, 5.6, 6.7], "r²SCAN+rVV10": [3.9, 5.5, 6.6], "optB88-vdW": [4.1, 5.7, 6.8], "RPBE": [4.3, 5.8, 6.9], "range": [0.4, 0.3, 0.3], "range_without_RPBE": [0.2, 0.2, 0.2]}}, "backward": {"rev-vdW-DF2_zero_point_change_to_the_top_eV": -0.01, "rev-vdW-DF2_prefactor_over_the_top_at_300_°C_per_s": "6.7e+12", "log10_rate_constant_per_s": {"rev-vdW-DF2": [-1.0, 1.4, 3.1], "r²SCAN+rVV10": [-2.2, 0.5, 2.3], "optB88-vdW": [-0.6, 1.8, 3.4], "RPBE": [-1.4, 1.1, 2.9], "range": [1.6, 1.3, 1.1], "range_without_RPBE": [1.6, 1.3, 1.1]}}, "from_the_gas": {"about": "Of an ideal gas that is trapped at every collision, and then either leaves or takes this step, on 15 sites a nm².", "collisions_per_site_and_s_at_10_Pa": [16000.0, 14000.0, 13000.0], "log10_chance_per_collision": {"rev-vdW-DF2": [0.0, 0.0, 0.0], "r²SCAN+rVV10": [0.0, 0.0, 0.0], "optB88-vdW": [0.0, 0.0, 0.0], "RPBE": [0.0, 0.0, 0.0], "range": [0.0, 0.0, 0.0], "range_without_RPBE": [0.0, 0.0, 0.0]}}}, "in_rev-vdW-DF2": {"apart": {"HCN*": "C to 2 Ru; N to 3 Ru", "CH*": "C to 4 Ru", "N*": "N to 3 Ru"}, "along_the_path": {"before": {"eV_against_the_top_on_the_structures_mesh": -0.89, "parting_C1–N3_Å": 1.39, "bonded": "C to 2 Ru; N to 3 Ru"}, "top": {"eV_against_the_top_on_the_structures_mesh": 0.0, "parting_C1–N3_Å": 2.04, "bonded": "C to 2 Ru; N to 3 Ru"}, "after": {"eV_against_the_top_on_the_structures_mesh": -0.16, "parting_C1–N3_Å": 2.79, "bonded": "C to 2 Ru; N to 3 Ru"}}, "at_the_top": {"bonds_to_the_slab_Å": {"C1–Ru(s)": [1.97, 1.97], "N3–Ru(s)": [1.93, 1.97, 1.97]}, "own_bonds_Å": {"C1–H2": 1.1}, "bader_charge_e": -1.12, "bader_charges_e": {"C1": -0.38, "H2": 0.1, "N3": -0.84}, "work_function_eV": {"clean": 4.87, "with_it": 4.85}, "d_band_centre_of_the_bonded_atoms_when_clean_eV": -1.45, "largest_move_of_a_slab_atom_Å": 0.11, "wavenumbers_cm-1": "373i 390 412 451 493 618 677 795 3014", "structure_Å": "C1 0.00 0.00 0.96; H2 -0.60 -0.07 1.88; N3 -1.67 -0.18 -0.19; Ru(s) 0.90 1.41 -0.08; Ru(s) 1.18 -1.18 -0.09; Ru(s) -1.37 1.28 -1.47; Ru(s) -1.07 -1.54 -1.47; Ru(s) -3.53 -0.38 -0.67"}}, "notes": ["No barrier was sought between the gas and its adsorbed state."], "run_times": ["a search for a fragment's poses with the learned potential PET-MAD (83 atoms): 197 s on 16 vCPUs (Intel Xeon).", "a search for a step's saddles with the learned potential PET-MAD (83 atoms): 604 s on 16 vCPUs (AMD EPYC).", "rev-vdW-DF2 search for a saddle and its ends in our DFT code, with the learned potential PET-MAD choosing the steps (83 atoms): 745 s on 16 vCPUs (Intel Xeon).", "rev-vdW-DF2 relaxation of a slab in our DFT code (80 atoms): 45 s on 16 vCPUs (AMD EPYC).", "rev-vdW-DF2 single point on a slab in our DFT code, with a search for lower electronic states, 3 runs (80 to 83 atoms): 29 to 1,018 s each on 16 vCPUs (AMD EPYC, Intel Xeon).", "r²SCAN+rVV10 single point on a slab in our DFT code, with a search for lower electronic states, 2 runs (80 to 83 atoms): 156 to 677 s each on 16 vCPUs (AMD EPYC, Intel Xeon).", "optB88-vdW single point on a slab in our DFT code, with a search for lower electronic states, 2 runs (80 to 83 atoms): 54 to 160 s each on 16 vCPUs (AMD EPYC, Intel Xeon).", "RPBE single point on a slab in our DFT code, with a search for lower electronic states, 2 runs (80 to 83 atoms): 37 to 85 s each on 16 vCPUs (AMD EPYC, Intel Xeon).", "searches for saddles and their ends with a learned potential, and not DFT (83 atoms): 26 s on one shared H100.", "rev-vdW-DF2 force constants of an adsorbate by finite differences in our DFT code (83 atoms): 388 s on 16 vCPUs (AMD EPYC)."]}